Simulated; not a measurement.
{"formula": "Co2AlSi", "space_group": "Fm-3m", "property": "magnetic ground state among collinear orders", "method": {"name": "r²SCAN", "program": "dft", "known_error": "On metals of V to Ni other than oxides and halides in our tests, it told rightly whether a magnet has a net moment or is an antiferromagnet in 82 of 96, made strong magnets' net moments 14% too large on average, and gave moments to 13 of 22 that have no magnetic order. Its competing phases and elements may have used one too. Put on one zero, their energies agreed within 0.13 meV per atom in nine of ten, but about one magnetic run in fifty ended in another state."}, "notes": ["The moments are spins alone, and a site's is that within a sphere whose radius is about 0.4 of its atom's shortest bond.", "The polarisation is averaged over about 0.1 eV.", "Moments that are too large can reverse the polarisation's sign, as they do in iron.", "In our tests r²SCAN made most magnetic metals' net moments too large, a few by over half. A weak moment can be several times too large, and even a large one may not be real."], "caution": "Some of these results are doubtful; see the notes after them.", "structure": {"cell": {"a": 5.57}, "sites": [["Co", "8c", 0.25, 0.25, 0.25], ["Al", "4a", 0, 0, 0], ["Si", "4b", 0.5, 0.5, 0.5]], "relaxed_in": "r²SCAN", "starting_structure": "a calculated one from the Alexandria database"}, "values": {"magnetic_order": "ferromagnetic", "kind_of_order_is_decided_in_this_method": true, "net_moment_μB_per_formula_unit": 1.23, "magnetisation_T": 0.33, "site_moments_μB": {"Co": 0.74, "Al": -0.03}, "spin_polarisation_at_fermi_level_percent": 56, "list_of_orders": [{"order": "parallel spins", "energy_meV_per_magnetic_atom": 0}, {"order": "spins opposed in 1/6 of the Co–Co pairs at 2.79 Å", "energy_meV_per_magnetic_atom": 39}, {"order": "spins opposed in 1/3 of the Co–Co pairs at 2.79 Å", "energy_meV_per_magnetic_atom": 61}, {"order": "spins opposed in half of the Co–Co pairs at 2.79 Å", "energy_meV_per_magnetic_atom": 135}]}, "ground_state": {"method": "r²SCAN", "program": "dft", "energy_above_hull_meV_per_atom": 0}, "notes_on_the_results": {"notes": ["By their coarse meshes of k-points, the list's energies can be several meV off.", "This is the lowest state found from eight collinear starts. The list's distances and energies, per Co, are from rougher runs with fewer k-points, on the structure relaxed from parallel spins. With the two compared states relaxed and with the full k-points, the best other state of short period lies 59 meV per Co higher. An order that turns over less often, as with two layers up and two down, lies closer to parallel spins, at +39 meV per Co in the rougher runs, but isn't counted as the best other state. The list leaves out further states, from +136 up."]}}